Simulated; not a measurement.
{"formula": "K2AgVS4", "space_group": "Fddd", "property": "relaxed structure and ground state", "method": {"name": "LDA", "program": "dft", "in_general": "The crystal is relaxed with density functional theory in a plane-wave PAW code, using LDA, the local density approximation, with spin. DFT starts from a learned potential's guess (PET-MAD or PET-OMat) where that lies near the starting structure, and from the starting structure too where the guess goes far. A few collinear magnetic orders are tried wherever a moment survives, and the relaxation keeps the starting symmetry unless such an order lowers it. All this is at 0 K, for perfectly ordered crystals, without zero-point energy, spin–orbit coupling, a Hubbard U or long-range dispersion forces.", "caveats": ["Its PAW files were made for PBE, and in tests two programs' LDA formation energies typically differed by 0.01 eV per atom, and by 0.02 in oxides."]}, "structure": {"origin_choice": 2, "cell": {"a": 5.603, "b": 12.464, "c": 21.412}, "sites": [["K", "16g", 0.125, 0.125, 0.443], ["Ag", "8a", 0.125, 0.125, 0.125], ["V", "8b", 0.125, 0.125, 0.625], ["S", "32h", 0.0832, 0.2712, 0.9342]], "relaxed_in": "LDA", "starting_structure": "a measured one from the Crystallography Open Database", "before_relaxation": {"space_group": "Fddd", "origin_choice": 2, "cell": {"a": 5.807, "b": 12.939, "c": 22.296}, "sites": [["K", "16g", 0.125, 0.125, 0.4442], ["Ag", "8a", 0.125, 0.125, 0.125], ["V", "8b", 0.125, 0.125, 0.625], ["S", "32h", 0.0781, 0.2739, 0.9324]]}}, "values": {"volume_Å3_per_atom": 23.37, "density_g_per_cm3": 3.24, "formation_energy_eV_per_atom": -0.982, "band_gap_eV": 1.23, "least_direct_gap_eV": 1.33, "magnetic_order": "none"}, "measured": ["Measured at an unlisted temperature: a = 5.807 Å, b = 12.939 Å and c = 22.296 Å (Bensch and Dürichen, Chemische Berichte, 1996; COD 1509426). The relaxed volume is 10.7% smaller. In the measured cell, the relaxed fractional coordinates put every atom within 0.07 Å of its measured place."], "notes_on_the_results": {"notes": ["Relaxed K₂AgVS₄: space group Fddd, 16 atoms in the primitive cell, 23.37 Å³ per atom, 3.24 g/cm³", "Neighbours: K has 8 S (4 at 3.15, 2 at 3.29 and 2 at 3.55 Å). Ag has 4 S at 2.44 Å and 2 V at 2.80 Å [AgS₄ tetrahedron, angles 96 to 117°]. V has 4 S at 2.16 Å and 2 Ag at 2.80 Å [VS₄ tetrahedron, angles 106 to 114°]. S has 1 V at 2.16 Å, 1 Ag at 2.44 Å (V–S–Ag 75°) and 4 K (2 at 3.15, 1 at 3.29 and 1 at 3.55 Å). The shortest K–Ag distance is 3.71 Å and K–V 3.71 Å.", "Formation energy: −0.982 eV per atom, from bcc K (space group Im-3m), fcc Ag (space group Fm-3m), bcc V (space group Im-3m) and orthorhombic S₈ (space group Fddd).", "Magnetism: no moments survive from a start with parallel spins.", "Band gap (LDA): 1.23 eV, indirect, from a point near k = (0.48, 0, 0) to Γ. The least direct gap is 1.33 eV, at a point near k = (0.48, 0, 0). Here k is in the reciprocal axes of the conventional cell."]}, "run_times": {"this_calculation": ["LDA single point, 2 runs (16 atoms): 10 s (20 k-points, spin-polarised) and 13 s (160 k-points) on 4 vCPUs (AMD EPYC).", "LDA relaxation (16 atoms, 20 k-points, 7 steps): 12 s on 4 vCPUs (AMD EPYC).", "LDA single point with band energies, 3 runs (16 atoms, 32 k-points): from 10 s (bands at 28 k-points) to 11 s (bands at 42 k-points) on 4 vCPUs (AMD EPYC), summing to 31 s.", "Together these used 4.4 vCPU-minutes."]}}